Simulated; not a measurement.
{"formula": "C6H17Cl2N3O5Pt", "space_group": "P-1", "property": "effective masses", "method": {"name": "r²SCAN+rVV10 without spin–orbit coupling or phonons, as the bare bands' conductivity masses, averaged over each edge's carriers at 300 K", "program": "The DFT code and BoltzTraP2 26.3.1"}, "notes": ["A carrier's mass is the harmonic mean over directions.", "The distance to the next band is the least at one k-point, among the states within 0.1 eV of the edge.", "A density-of-states mass gives the effective density of states at 300 K, and can lie under the conductivity mass where a band isn't parabolic.", "Spin–orbit coupling on its heavy atoms can change the masses markedly.", "Values are capped at 50 mₑ. A heavier mass is only rough, and the interpolation's noise can make it far too light.", "Coordinates of k are in the reciprocal axes of the conventional cell.", "The remaining notes are on the crystal's structure and ground state.", "In a crystal of molecules, the gap in r²SCAN+rVV10 was typically 35 to 45% narrower than by G₀W₀ in our tests."], "caution": "Some of these results are doubtful; see the notes after them.", "values": {"electron_mass_mₑ": 23, "electron_masses_by_direction_mₑ": {"at 13° from a": 12, "at 10° from the normal to the ac plane": 28, "at 21° from the normal to the ab plane": "over 50"}, "electron_density_of_states_mass_mₑ": 15, "effective_density_of_conduction_states_at_300_K_per_cm3": 1.4e+21, "conduction_bottom_at": "zone-boundary point k = (0, 0, 0.5)", "distance_to_the_next_conduction_band_eV": 0.0, "hole_mass_mₑ": 16, "hole_masses_by_direction_mₑ": {"at 7° from b": 6.7, "at 11° from c": 47, "at 2° from the normal to the bc plane": "over 50"}, "hole_density_of_states_mass_mₑ": 9.1, "effective_density_of_valence_states_at_300_K_per_cm3": 6.9e+20, "valence_top_at": "zone-boundary point k = (−0.5, 0.5, 0.5)", "distance_to_the_next_valence_band_eV": 0.0}, "structure": {"cell": {"a": 7.617, "b": 8.895, "c": 10.127, "alpha": 94.29, "beta": 96.01, "gamma": 108.33}, "sites": [["N", "2i", 0.0438, 0.2255, 0.4447], ["N", "2i", 0.3226, 0.4932, 0.6126], ["N", "2i", 0.4388, 0.8022, 0.9221], ["H", "2i", 0.0251, 0.7251, 0.9129], ["H", "2i", 0.0532, 0.114, 0.425], ["H", "2i", 0.0665, 0.901, 0.8324], ["H", "2i", 0.0873, 0.7765, 0.5967], ["H", "2i", 0.1396, 0.3004, 0.3947], ["H", "2i", 0.1684, 0.9077, 0.9996], ["H", "2i", 0.1719, 0.6278, 0.2082], ["H", "2i", 0.2787, 0.1667, 0.0781], ["H", "2i", 0.3046, 0.5977, 0.651], ["H", "2i", 0.3297, 0.4978, 0.5127], ["H", "2i", 0.3496, 0.8427, 0.1081], ["H", "2i", 0.4204, 0.6704, 0.0859], ["H", "2i", 0.414, 0.2096, 0.2396], ["H", "2i", 0.4277, 0.3623, 0.1326], ["H", "2i", 0.4478, 0.4887, 0.656], ["H", "2i", 0.4112, 0.1387, 0.8866], ["H", "2i", 0.4522, 0.0628, 0.6101], ["Pt", "2i", 0.1075, 0.3004, 0.6452], ["C", "2i", 0.1298, 0.8385, 0.9017], ["C", "2i", 0.1726, 0.5583, 0.293], ["C", "2i", 0.2884, 0.8057, 0.8423], ["C", "2i", 0.3896, 0.1559, 0.5874], ["C", "2i", 0.412, 0.2363, 0.1366], ["C", "2i", 0.4481, 0.7944, 0.0652], ["O", "2i", 0.057, 0.5613, 0.377], ["O", "2i", 0.26, 0.1527, 0.6633], ["O", "2i", 0.2787, 0.7817, 0.7179], ["O", "2i", 0.2781, 0.4784, 0.3078], ["O", "2i", 0.439, 0.2455, 0.5033], ["Cl", "2i", 0.1466, 0.9143, 0.3188], ["Cl", "2i", 0.189, 0.3917, 0.8722]], "relaxed_in": "r²SCAN+rVV10", "starting_structure": "a measured one from the Crystallography Open Database"}, "ground_state": {"method": "r²SCAN+rVV10", "program": "dft", "energy_above_hull_meV_per_atom": 179, "magnetic_order": "none"}, "notes_on_the_results": {"notes": ["Electrons, whose edge lies at the zone-boundary point k = (0, 0, 0.5): 12.1 mₑ at 13° from a, 27.9 at 10° from the normal to the ac plane and 83 at 21° from the normal to the ab plane, with a harmonic mean of 22.9. Their density-of-states mass, with all bands and valleys, is 14.6 mₑ. At the edge's own wavevector, the next band lies 0.09 eV higher. Among the states within 0.1 eV of the edge, that vertical distance falls to zero.", "Holes, whose edge lies at the zone-boundary point k = (−0.5, 0.5, 0.5): 6.65 mₑ at 7° from b, 47.3 at 11° from c and 54 at 2° from the normal to the bc plane, with a harmonic mean of 15.8. Their density-of-states mass, with all bands and valleys, is 9.15 mₑ. At the edge's own wavevector, the next band lies 0.10 eV lower. Among the states within 0.1 eV of the edge, that vertical distance falls to zero.", "HSE06 puts the conduction bottom near k = (0.37, −0.47, 0.44), so the electrons' masses may differ from these.", "HSE06 puts the valence top near k = (0.37, −0.47, 0.44), so the holes' masses may differ from these."], "on_the_method": {"known_error": "We have no test on crystals of molecules or on bands as narrow as its electrons' and holes', whose masses depend strongly on the functional, and whose real carriers often hop as small polarons."}}, "run_times": {"this_property": ["r²SCAN+rVV10 single point with band energies, 6 runs (68 atoms, 18 k-points): from 6 s (bands at 1 k-point) to 2.0 min (bands at 298 k-points) on 16 vCPUs, summing to 4.1 min.", "BoltzTraP2, band interpolation and Boltzmann transport (68 atoms, 8 bands, 315 irreducible k-points): 4 s on 4 vCPUs (Intel Xeon).", "Together these used 66 vCPU-minutes."]}}